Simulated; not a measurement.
{"formula": "La2CoNi", "space_group": "P2_1/m", "property": "electric field gradients and quadrupole couplings", "method": {"name": "r²SCAN", "program": "our DFT code", "known_error": "In our tests on 74 crystals, none a known magnet or with a U, 83 quadrupole couplings lay typically 10% from the measured ones, but small ones can be far off, and in four salts with nearly degenerate d orbitals Fe's Mössbauer splittings were mostly 1.6 to 3 times too large."}, "notes": ["The gradients are for atoms at rest. Vzz is the tensor's principal value of largest size. A coupling is the size of eQVzz/h, for the isotope's tabulated quadrupole moment Q (Stone, IAEA, INDC(NDS)-0833, 2021). A site's number counts its element's sites in the structure's order.", "The gradient at Ni is less sure than the known error says. In our repeats of gradients over 0.3 × 10²¹ V/m² that passed our other checks, our DFT code's and VASP's sizes differed by over a quarter at 17 of 48 sites of Ni and 12 of 44 of Ir, against 4% of all others.", "The gradients are those of the magnetic state, whose order, uneven filling of the orbitals or slight distortion can give a site a gradient or an asymmetry that the structure's symmetry forbids. Where it makes a site's atoms differ, the largest is given. An NQR line leaves out the hyperfine field of that order, which would split it.", "The remaining notes are on the crystal's structure and ground state.", "r²SCAN puts the magnetic metals Cr, Fe and Co too low in energy beside many of their compounds, so one that has been made can seem unstable, most of all where that element is among its competing phases."], "caution": "Some of these results are doubtful; see the notes after them.", "structure": {"cell": {"a": 6.444, "b": 3.897, "c": 7.958, "beta": 108.01}, "sites": [["La", "2e", 0.2297, 0.25, 0.4304], ["La", "2e", 0.2293, 0.25, 0.9322], ["Co", "2e", 0.6078, 0.25, 0.7772], ["Ni", "2e", 0.6227, 0.25, 0.2818]], "relaxed_in": "r²SCAN", "starting_structure": "a calculated one from the Alexandria database"}, "values": {"sites": {"La1": {"Vzz_1e21_V_per_m2": 4.23, "asymmetry": 0.29, "isotope": "139La", "quadrupole_coupling_size_MHz": 21.1, "highest_NQR_line_MHz": 4.48}, "La2": {"Vzz_1e21_V_per_m2": 4.02, "asymmetry": 0.34, "isotope": "139La", "quadrupole_coupling_size_MHz": 20.0, "highest_NQR_line_MHz": 4.24}, "Co": {"Vzz_1e21_V_per_m2": 1.42, "asymmetry": 0.06, "Vzz_axis": "along b", "isotope": "59Co", "quadrupole_coupling_size_MHz": 14.4, "highest_NQR_line_MHz": 3.08}, "Ni": {"Vzz_1e21_V_per_m2": 2.52, "asymmetry": 0.8, "isotope": "61Ni", "quadrupole_coupling_size_MHz": 9.88, "highest_NQR_line_MHz": 5.44}}}, "ground_state": {"method": "r²SCAN", "program": "our DFT code", "energy_above_hull_meV_per_atom": 93, "magnetic_order": "antiferromagnetic"}, "notes_on_the_results": {"notes": ["By Löwdin's projections, Co's d orbitals hold 7.86 electrons, and dxy + dx²−y² − (dxz + dyz)/2 − dz² is +0.14, with z along the axis of Vzz. These counts move charge from anions to cations, so they compare only between sites with like neighbours, and to about 0.03 electron. A positive imbalance makes Vzz more positive, but uneven p orbitals, which aren't counted, often outweigh it.", "At La1, La2 and Ni, a coarser mesh of k-points may change the gradient by up to a quarter, or by 0.04 × 10²¹ V/m² where it is small.", "The remaining notes are on the crystal's structure and ground state.", "Only some starts reach its moments, and DFT often gives such a metal moments that the real one lacks, so this one's may not be real."]}, "run_times": {"this_property": ["Our DFT code, r²SCAN single point with electric field gradients, 2 runs (16 atoms, spin-polarised): 52 s (240 k-points) and 94 s (486 k-points) on 16 vCPUs (AMD EPYC).", "Our DFT code, r²SCAN single point (16 atoms, 240 k-points, spin-polarised): 75 s on 16 vCPUs (AMD EPYC).", "Together these used 59 vCPU-minutes."]}}